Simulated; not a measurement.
{"formula": "BN", "space_group": "F-43m", "property": "a dopant's or impurity's charge states, levels and formation energy", "of": {"defect": "Ir on B's site"}, "series": ["Guests on B's site in BN (F-43m)", "Ir on B's site in different crystals"], "results": {"r²SCAN": {"method": {"name": "r²SCAN supercell at one k-point, searched from several starting structures in PBEsol, corrected for its size, and set against HSE06's band edges, with the energies of the states that are stable or nearly so from a larger supercell of 280 atoms", "program": "VASP 6.6.1 for the supercells and the alignment of the band edges, and our DFT code for the host's permittivities, gap in HSE06 and competing phases, with our own scripts for the search, the relaxations and the size correction", "known_error": "As it's run here, against 33 measured levels of 4d and 5d metals on a site (21 in Si or Ge), this method was 0.18 eV off on average, or 14% of the gap (35% at worst), and mostly too high, where guessing mid-gap is 26% off. Any that it didn't find in the gap (5) count as at its edge. That passed our mark. The tests of the method as it's run here weren't blind: the calculation, and our rules for which values count, were refined after results on those cases had been seen, though nothing was fitted to them. Formation energies were checked only for 8 interstitial 3d metals in Si, and were 0.43 eV (16%) from measured ones on average, and mostly too low.", "formation_energies": "They are VASP's, all lowered by 0.33 eV, which is our DFT code's difference from it on single points at a charge of +1, each with its own elements. That is because VASP's PAW files here are lighter. The codes' difference can change with the guest's valence and bonds, so at another charge most of that shift may not apply."}, "values": {"host_band_gap_in_HSE06_eV": 5.79, "stable_charges": [2, 1, 0, -1, -2], "transition_levels": [{"charges": "+2/+1", "above_valence_band_eV": 1.82, "below_conduction_band_eV": 3.97}, {"charges": "+1/0", "above_valence_band_eV": 2.98, "below_conduction_band_eV": 2.81}, {"charges": "0/-1", "above_valence_band_eV": 3.88, "below_conduction_band_eV": 1.91}, {"charges": "-1/-2", "above_valence_band_eV": 5.65, "below_conduction_band_eV": 0.14}], "formation_energy_with_fermi_level_at_valence_band_top_eV": {"+2": 6.76, "+1": 8.58, "0": 11.56, "-1": 15.44, "-2": 21.09, "-3": 27.75}, "formation_energy_with_fermi_level_in_mid_gap_eV": 11.47, "growth_for_these_energies": {"favours_the_defect": "most", "chemical_potentials_from_elements_at_0_K_eV": {"Ir": 0.0, "B": -1.6}, "in_equilibrium_with": ["elemental Ir", "N₂ gas at 1000 K and 1 bar"]}, "unpaired_electrons": {"+2": 0, "+1": 1, "0": 2, "-1": 3, "-2": 2}, "capture_of_a_carrier": {"charge_before": 0, "captures": "hole", "zero_phonon_line_eV": 2.98, "relaxation_energy_eV": 0.46, "mean_phonon_energy_meV": 118, "huang_rhys_factor": 3.9, "classical_barrier_to_nonradiative_capture_eV": 3.47, "emission_peak_if_radiative_eV": 2.52, "emission_width_at_300_K_eV": 0.55}}, "bader_charges": {"method": "Bader's partition of r²SCAN's density in our DFT code, on VASP's structures and spins, in units of e. They are usually much smaller than formal charges.", "by_the_cell's_charge": {"+2": {"guest": 1.39, "atom_that_it_replaces": 2.26, "nearest_neighbours": [{"element": "N", "count": 4, "mean_charge": -1.75, "in_the_perfect_crystal": -2.26}]}, "+1": {"guest": 1.2, "atom_that_it_replaces": 2.26, "nearest_neighbours": [{"element": "N", "count": 4, "mean_charge": -1.87, "in_the_perfect_crystal": -2.26}]}, "0": {"guest": 0.98, "atom_that_it_replaces": 2.26, "nearest_neighbours": [{"element": "N", "count": 4, "mean_charge": -1.99, "in_the_perfect_crystal": -2.26}]}, "−1": {"guest": 0.72, "atom_that_it_replaces": 2.26, "nearest_neighbours": [{"element": "N", "count": 4, "mean_charge": -2.09, "in_the_perfect_crystal": -2.26}]}, "−2": {"guest": 0.44, "atom_that_it_replaces": 2.26, "nearest_neighbours": [{"element": "N", "count": 4, "mean_charge": -2.17, "in_the_perfect_crystal": -2.26}]}}}, "second_code": {"method": "Our DFT code repeated the stable states in r²SCAN as single points on VASP's structures and spins, with its own PAW files and its own energies of the elements. It then searched each for a lower electronic state, with the spin free and the atoms held. The structures, the band edges, any change in a larger supercell and any hydrogen-like estimate are taken from the first calculation, so those aren't checked.", "levels_above_valence_band": {"(+2/+1)": {"VASP_eV": 1.82, "dft_eV": 1.87, "difference_as_percent_of_the_gap": 0.9}, "(+1/0)": {"VASP_eV": 2.98, "dft_eV": 3.02, "difference_as_percent_of_the_gap": 0.6}, "(0/−1)": {"VASP_eV": 3.88, "dft_eV": 3.91, "difference_as_percent_of_the_gap": 0.5}, "(−1/−2)": {"VASP_eV": 5.65, "dft_eV": 5.67, "difference_as_percent_of_the_gap": 0.3}}, "formation_energy_from_the_elements_in_mid_gap": {"VASP_eV": 13.4, "dft_eV": 13.07, "difference_as_percent": -2.4}, "search_by_charge": {"+2": "It found no state more than 0.05 eV lower.", "+1": "It found no state more than 0.05 eV lower.", "0": "It found no state more than 0.05 eV lower.", "−1": "It found no state more than 0.05 eV lower.", "−2": "It found no state more than 0.05 eV lower."}}, "g0w0": {"method": "Our DFT code ran G₀W₀ from r²SCAN, without spin–orbit coupling, on the host's own cell, with a k-mesh of 6×6×6, and on the defect's closed shells, with the supercell's 128 sites and one k-point. A closed shell's quasiparticle gives the level with the atoms held, and our own code corrects that for the cell's size, taking its charge as a point. VASP's energy of the relaxation that follows is added where an electron leaves, and subtracted where one arrives. A level that takes several electrons at once is the mean of its steps. These levels weren't converged in the cell's size or checked against measurements, and a d or f level can depend strongly on the functional from which G₀W₀ starts.", "host's_gap_eV": 6.64, "levels": {"(+2/+1)": {"r²SCAN's_level_as_percent_of_HSE06's_gap": 31, "G₀W₀'s_level_above_its_valence_band_eV": 1.96, "as_percent_of_its_gap": 29, "steps": [{"from_charge": 2, "to_charge": 1, "G₀W₀'s_level_with_the_atoms_held_eV": 2.52, "r²SCAN's_relaxation_energy_eV": 0.58, "change_in_a_larger_supercell_eV": 0.02}]}}}}, "HSE06": {"method": {"name": "HSE06 supercell at one k-point, with the atoms relaxed from where r²SCAN left them after a search in PBEsol, and corrected for its size, with r²SCAN's changes of energy in a larger supercell of 280 atoms", "program": "Our DFT code, after the semilocal runs in VASP 6.6.1, with our own scripts for the search, the relaxations and the size correction", "known_error": "As it's run here, against 33 measured levels of 4d and 5d metals on a site (21 in Si or Ge), this method was 0.12 eV off on average, or 10% of the gap (32% at worst), and mostly too high, where guessing mid-gap is 26% off. Any that it didn't find in the gap (6) count as at its edge. That passed our mark. The tests of the method as it's run here weren't blind: the calculation, and our rules for which values count, were refined after results on those cases had been seen, though nothing was fitted to them."}, "values": {"host_band_gap_eV": 5.79, "stable_charges": [2, 1, 0, -1, -2], "transition_levels": [{"charges": "+2/+1", "above_valence_band_eV": 1.57, "below_conduction_band_eV": 4.22}, {"charges": "+1/0", "above_valence_band_eV": 2.75, "below_conduction_band_eV": 3.04}, {"charges": "0/-1", "above_valence_band_eV": 3.74, "below_conduction_band_eV": 2.05}, {"charges": "-1/-2", "above_valence_band_eV": 5.54, "below_conduction_band_eV": 0.25}], "capture_of_a_carrier": {"charge_before": 1, "captures": "electron", "zero_phonon_line_eV": 3.04, "relaxation_energy_eV": 0.47, "mean_phonon_energy_meV": 132, "huang_rhys_factor": 3.5, "classical_barrier_to_nonradiative_capture_eV": 3.53, "emission_peak_if_radiative_eV": 2.57, "emission_width_at_300_K_eV": 0.59}}}, "DD-RSH-CAM": {"method": {"name": "DD-RSH-CAM supercell at one k-point, with the atoms relaxed from where r²SCAN left them after a search in PBEsol, and corrected for its size, with r²SCAN's changes of energy in a larger supercell of 280 atoms", "program": "Our DFT code, after the semilocal runs in VASP 6.6.1, with our own scripts for the search, the relaxations and the size correction", "known_error": "As it's run here, against 31 measured levels of 4d and 5d metals on a site (21 in Si or Ge), this method was 0.17 eV off on average, or 13% of the gap (32% at worst), and mostly too high, where guessing mid-gap is 25% off. Any that it didn't find in the gap (6) count as at its edge. That passed our mark. It gave no value for 2 more. The tests of the method as it's run here weren't blind: the calculation, and our rules for which values count, were refined after results on those cases had been seen, though nothing was fitted to them."}, "values": {"host_band_gap_eV": 6.54, "stable_charges": [2, 1, 0, -1, -2], "transition_levels": [{"charges": "+2/+1", "above_valence_band_eV": 2.0, "below_conduction_band_eV": 4.54}, {"charges": "+1/0", "above_valence_band_eV": 3.19, "below_conduction_band_eV": 3.35}, {"charges": "0/-1", "above_valence_band_eV": 4.12, "below_conduction_band_eV": 2.42}, {"charges": "-1/-2", "above_valence_band_eV": 6.08, "below_conduction_band_eV": 0.46}], "capture_of_a_carrier": {"charge_before": 1, "captures": "electron", "zero_phonon_line_eV": 3.35, "relaxation_energy_eV": 0.47, "mean_phonon_energy_meV": 139, "huang_rhys_factor": null, "classical_barrier_to_nonradiative_capture_eV": 4.4, "emission_peak_if_radiative_eV": 2.88, "emission_width_at_300_K_eV": 0.61}}}}, "agreement": "The functionals r²SCAN, HSE06 and DD-RSH-CAM agree that this defect can turn positive (a donor level) or negative (an acceptor level), and that it is stable at a charge of +2, +1, 0, −1 and −2. A level counts here however deep it is, and needn't dope the crystal. Of the levels that can be compared, (−1/−2) differs most: r²SCAN, HSE06 and DD-RSH-CAM put it 98%, 96% and 93% of the way up their gaps, and differ by 5% of the gap. These results aren't independent: the hybrids start from r²SCAN's structures and spins, or from each other's, and try no other charge, and r²SCAN takes HSE06's band edges.", "formation_energy_from_the_elements_in_mid_gap": {"about": "The guest comes from its element at 0 K, and any atom that it replaces returns to its own, so no compound limits their chemical potentials. The Fermi level is in the middle of HSE06's gap, and each method has its own lowest charge there. The elements have r²SCAN's structures and magnetic orders in each method, but for weak moments and moves worth under 0.05 eV, and any change that r²SCAN found in a larger supercell is added in each. Unless it's noted otherwise, the r²SCAN and rev-vdW-DF2 values are VASP's, shifted by our DFT code's difference from it on single points in r²SCAN. The HSE06 value comes from the same code and supercells as its levels, with no dispersion forces. The rev-vdW-DF2 value comes from single points in VASP on r²SCAN's structures and spins, at each charge within 0.5 eV of the lowest in r²SCAN. HSE06's and rev-vdW-DF2's formation energies haven't been checked against measurements. The charge in mid-gap is +1 in r²SCAN, 0 in HSE06, 0 in rev-vdW-DF2. HSE06's value rests on elemental Ir, and a hybrid is poorly suited to a metal with partly filled d bands. The shift of VASP's values is 0.33 eV downwards.", "r²SCAN": {"program": "VASP, shifted towards our DFT code", "charge": 1, "energy_eV": 13.07}, "HSE06": {"program": "our DFT code", "charge": 0, "energy_eV": 12.79, "by_charge_with_fermi_level_at_valence_band_top_eV": {"+2": 8.46, "+1": 10.04, "0": 12.79, "−1": 16.53, "−2": 22.07}}, "rev-vdW-DF2": {"program": "VASP, shifted towards our DFT code", "charge": 0, "energy_eV": 13.07}, "agreement": {"on_the_sign": "they agree", "spread_eV": 0.28, "spread_as_percent_of_the_mean_size": 2}}, "explaining_quantities": {"about": "These are for the first supercell, and the charges that came out stable, except those whose energy is only an estimate. Each functional relaxes from the last one's structure, and stops once it's predicted to gain under 8 meV more (16 in r²SCAN, after its first step), so distances may be a few hundredths of an Å off its own minimum, or still the last one's. One k-point can split bonds that should be equal, by as much as 6% for a soft centre in a narrow gap, and so a splitting of that size doesn't show a real distortion. A guest's move off its site may be false too. Orbitals are Kohn–Sham ones at the supercell's one k-point, which misses the band edges, and count from that functional's own valence-band top with no correction for the cell's charge, so they aren't transition levels. The nearest atoms needn't all be bonded.", "host_band_edges_on_r²SCAN's_structure_with_the_mean_potentials_aligned": {"r²SCAN": {"valence_band_top_eV": 0.0, "conduction_band_bottom_eV": 4.98}, "HSE06": {"valence_band_top_eV": -0.7, "conduction_band_bottom_eV": 5.09}}, "host_static_permittivity_in_r²SCAN_principal_values": [6.9, 6.9, 6.9], "r²SCAN": {"moments_and_shares": "within VASP's atomic spheres", "nearest_atoms_of_the_replaced_atom_Å": {"N": [1.56, 1.56, 1.56, 1.56]}, "by_charge": {"+2": {"nearest_atoms_Å": {"N": [1.83, 1.83, 1.84, 1.84]}, "guest_off_its_site_Å": 0.03, "largest_move_of_a_host_atom_Å": 0.29, "the_cell's_moment_μB": 0, "highest_filled_orbital": {"eV": -0.35, "percent_on_the_guest": 1}, "lowest_empty_orbital": {"eV": 2.01, "percent_on_the_guest": 57}}, "+1": {"nearest_atoms_Å": {"N": [1.86, 1.86, 1.87, 1.87]}, "guest_off_its_site_Å": 0.09, "largest_move_of_a_host_atom_Å": 0.35, "the_cell's_moment_μB": 1, "moment_on_the_guest_μB": 0.51, "highest_filled_orbital": {"eV": 1.84, "percent_on_the_guest": 56}, "lowest_empty_orbital": {"eV": 2.66, "percent_on_the_guest": 56}}, "0": {"nearest_atoms_Å": {"N": [1.87, 1.89, 1.9, 1.9]}, "guest_off_its_site_Å": 0.01, "largest_move_of_a_host_atom_Å": 0.33, "the_cell's_moment_μB": 2, "moment_on_the_guest_μB": 1.03, "highest_filled_orbital": {"eV": 2.71, "percent_on_the_guest": 55}, "lowest_empty_orbital": {"eV": 3.05, "percent_on_the_guest": 57}}, "-1": {"nearest_atoms_Å": {"N": [1.92, 1.92, 1.92, 1.92]}, "guest_off_its_site_Å": 0.0, "largest_move_of_a_host_atom_Å": 0.36, "the_cell's_moment_μB": 3, "moment_on_the_guest_μB": 1.54, "highest_filled_orbital": {"eV": 3.15, "percent_on_the_guest": 55}, "lowest_empty_orbital": {"eV": 4.35, "percent_on_the_guest": 61}}, "-2": {"nearest_atoms_Å": {"N": [1.92, 1.92, 1.96, 1.96]}, "guest_off_its_site_Å": 0.11, "largest_move_of_a_host_atom_Å": 0.42, "the_cell's_moment_μB": 2, "moment_on_the_guest_μB": 1.02, "highest_filled_orbital": {"eV": 4.09, "percent_on_the_guest": 62}, "lowest_empty_orbital": {"eV": 4.85, "percent_on_the_guest": 60}}}}, "HSE06": {"moments_and_shares": "Hirshfeld's and Voronoi's, in our DFT code", "nearest_atoms_of_the_replaced_atom_Å": {"N": [1.56, 1.56, 1.56, 1.56]}, "by_charge": {"+2": {"nearest_atoms_Å": {"N": [1.82, 1.83, 1.83, 1.83]}, "guest_off_its_site_Å": 0.03, "largest_move_of_a_host_atom_Å": 0.28, "the_cell's_moment_μB": 0, "highest_filled_orbital": {"eV": -0.38, "percent_on_the_guest": 0}, "lowest_empty_orbital": {"eV": 2.92, "percent_on_the_guest": 38}}, "+1": {"nearest_atoms_Å": {"N": [1.85, 1.85, 1.86, 1.86]}, "guest_off_its_site_Å": 0.09, "largest_move_of_a_host_atom_Å": 0.34, "the_cell's_moment_μB": 1, "moment_on_the_guest_μB": 0.49, "highest_filled_orbital": {"eV": 1.79, "percent_on_the_guest": 38}, "lowest_empty_orbital": {"eV": 3.62, "percent_on_the_guest": 39}}, "0": {"nearest_atoms_Å": {"N": [1.88, 1.88, 1.88, 1.88]}, "guest_off_its_site_Å": 0.0, "largest_move_of_a_host_atom_Å": 0.32, "the_cell's_moment_μB": 2, "moment_on_the_guest_μB": 0.99, "highest_filled_orbital": {"eV": 2.7, "percent_on_the_guest": 37}, "lowest_empty_orbital": {"eV": 4.06, "percent_on_the_guest": 39}}, "-1": {"nearest_atoms_Å": {"N": [1.91, 1.91, 1.91, 1.91]}, "guest_off_its_site_Å": 0.0, "largest_move_of_a_host_atom_Å": 0.35, "the_cell's_moment_μB": 3, "moment_on_the_guest_μB": 1.51, "highest_filled_orbital": {"eV": 3.25, "percent_on_the_guest": 38}, "lowest_empty_orbital": {"eV": 5.35, "percent_on_the_guest": 37}}, "-2": {"nearest_atoms_Å": {"N": [1.91, 1.91, 1.94, 1.95]}, "guest_off_its_site_Å": 0.1, "largest_move_of_a_host_atom_Å": 0.4, "the_cell's_moment_μB": 2, "moment_on_the_guest_μB": 1.0, "highest_filled_orbital": {"eV": 4.3, "percent_on_the_guest": 41}, "lowest_empty_orbital": {"eV": 5.9, "percent_on_the_guest": 35}}}}, "DD-RSH-CAM": {"moments_and_shares": "Hirshfeld's and Voronoi's, in our DFT code", "nearest_atoms_of_the_replaced_atom_Å": {"N": [1.56, 1.56, 1.56, 1.56]}, "by_charge": {"+2": {"nearest_atoms_Å": {"N": [1.82, 1.82, 1.83, 1.83]}, "guest_off_its_site_Å": 0.02, "largest_move_of_a_host_atom_Å": 0.27, "the_cell's_moment_μB": 0, "highest_filled_orbital": {"eV": -0.39, "percent_on_the_guest": 0}, "lowest_empty_orbital": {"eV": 3.8, "percent_on_the_guest": 37}}, "+1": {"nearest_atoms_Å": {"N": [1.85, 1.85, 1.85, 1.86]}, "guest_off_its_site_Å": 0.09, "largest_move_of_a_host_atom_Å": 0.34, "the_cell's_moment_μB": 1, "moment_on_the_guest_μB": 0.5, "highest_filled_orbital": {"eV": 1.74, "percent_on_the_guest": 37}, "lowest_empty_orbital": {"eV": 4.47, "percent_on_the_guest": 38}}, "0": {"nearest_atoms_Å": {"N": [1.88, 1.88, 1.88, 1.88]}, "guest_off_its_site_Å": 0.0, "largest_move_of_a_host_atom_Å": 0.33, "the_cell's_moment_μB": 2, "moment_on_the_guest_μB": 1.02, "highest_filled_orbital": {"eV": 2.68, "percent_on_the_guest": 37}, "lowest_empty_orbital": {"eV": 4.88, "percent_on_the_guest": 39}}, "-1": {"nearest_atoms_Å": {"N": [1.91, 1.91, 1.91, 1.91]}, "guest_off_its_site_Å": 0.0, "largest_move_of_a_host_atom_Å": 0.35, "the_cell's_moment_μB": 3, "moment_on_the_guest_μB": 1.57, "highest_filled_orbital": {"eV": 3.21, "percent_on_the_guest": 37}, "lowest_empty_orbital": {"eV": 6.28, "percent_on_the_guest": 35}}, "-2": {"nearest_atoms_Å": {"N": [1.91, 1.91, 1.94, 1.95]}, "guest_off_its_site_Å": 0.1, "largest_move_of_a_host_atom_Å": 0.4, "the_cell's_moment_μB": 2, "moment_on_the_guest_μB": 1.05, "highest_filled_orbital": {"eV": 4.41, "percent_on_the_guest": 41}, "lowest_empty_orbital": {"eV": 6.83, "percent_on_the_guest": 31}}}}}, "structure": {"host": {"relaxed_in": "r²SCAN", "relaxed_by": "our DFT code", "cell": {"a": 3.61}, "sites": [["B", "4a", 0, 0, 0], ["N", "4c", 0.25, 0.25, 0.25]], "starting_structure": "a measured one from the Crystallography Open Database"}, "defect_in_r²SCAN": {"supercell_vectors_Å": [[-7.219, 0.0, 7.219], [0.0, 7.219, 7.219], [-7.219, 7.219, 0.0]], "the_16_nearest_atoms_from_the_guest_by_charge_Å": {"+2": [["N", -1.07, -1.07, 1.04], ["N", 1.07, 1.07, 1.04], ["N", -1.05, 1.05, -1.09], ["N", 1.05, -1.05, -1.08], ["B", -1.87, 0.0, 1.84], ["B", 0.0, 1.87, 1.84], ["B", 1.88, 0.0, 1.84], ["B", 0.0, -1.87, 1.84], ["B", -1.87, 1.87, -0.03], ["B", -1.87, -1.87, -0.03], ["B", 1.87, -1.87, -0.03], ["B", 1.87, 1.87, -0.03], ["B", 0.0, 1.86, -1.89], ["B", -1.86, 0.0, -1.89], ["B", 1.87, 0.0, -1.89], ["B", 0.0, -1.87, -1.9]], "+1": [["N", -1.04, -1.05, 1.13], ["N", 1.04, 1.05, 1.13], ["N", 1.12, -1.12, -0.98], ["N", -1.12, 1.13, -0.98], ["B", 0.03, -1.87, -1.77], ["B", -1.88, 0.03, -1.77], ["B", 1.87, -0.03, -1.77], ["B", -0.03, 1.88, -1.77], ["B", -1.85, -1.85, 0.09], ["B", 1.85, 1.86, 0.09], ["B", 1.88, -1.87, 0.08], ["B", -1.88, 1.88, 0.08], ["B", 1.85, 0.0, 1.93], ["B", 0.0, -1.85, 1.93], ["B", -1.85, 0.0, 1.93], ["B", 0.0, 1.86, 1.93]], "0": [["N", 1.1, 1.1, 1.05], ["N", 1.1, -1.11, -1.06], ["N", -1.12, 1.1, -1.06], ["N", -1.12, -1.11, 1.05], ["B", 1.85, 0.02, 1.83], ["B", 0.02, 1.85, 1.83], ["B", 1.85, -0.04, -1.84], ["B", -0.04, 1.85, -1.84], ["B", -0.04, -1.86, 1.83], ["B", -1.86, -0.03, 1.83], ["B", 0.02, -1.86, -1.84], ["B", 1.85, 1.85, 0.01], ["B", -1.86, 0.02, -1.84], ["B", 1.85, -1.87, -0.02], ["B", -1.87, 1.86, -0.02], ["B", -1.87, -1.87, 0.0]], "-1": [["N", -1.11, -1.11, 1.11], ["N", 1.11, -1.11, -1.1], ["N", -1.11, 1.11, -1.1], ["N", 1.11, 1.11, 1.11], ["B", -1.84, 0.03, -1.84], ["B", 0.03, -1.84, -1.84], ["B", -1.84, -1.84, 0.03], ["B", 1.84, -0.03, -1.84], ["B", -1.84, -0.03, 1.84], ["B", -0.03, 1.84, -1.84], ["B", -0.03, -1.84, 1.84], ["B", -1.84, 1.84, -0.03], ["B", 1.84, -1.84, -0.03], ["B", 1.84, 1.84, 0.03], ["B", 0.03, 1.84, 1.84], ["B", 1.84, 0.03, 1.84]], "-2": [["N", 1.15, -1.16, -1.0], ["N", -1.16, 1.16, -1.0], ["N", 1.09, 1.1, 1.2], ["N", -1.09, -1.1, 1.2], ["B", 1.84, -0.04, -1.72], ["B", -1.84, 0.04, -1.72], ["B", -0.04, 1.84, -1.72], ["B", 0.04, -1.84, -1.72], ["B", 1.83, 1.83, 0.14], ["B", -1.83, -1.83, 0.14], ["B", -1.83, 1.83, 0.09], ["B", 1.83, -1.84, 0.09], ["B", 1.82, 0.02, 1.92], ["B", 0.02, 1.82, 1.92], ["B", -1.82, -0.03, 1.92], ["B", -0.03, -1.82, 1.93]]}}}, "notes": {"on all the methods": ["Charges from +2 to −4 were calculated, in a supercell of 128 atoms whose images lie 10.2 Å apart. There, at one mean-value k-point, away from Γ, VASP relaxed 43 defect structures with PBEsol, and then, with r²SCAN, the best at each charge that the defect held. A relaxation stops, often at its first step in the second functional, once it is predicted to gain under 4 meV more in the first or 8 meV in the second (16 after its first step), and that gain is counted. One that runs out of steps may have up to 50 meV left. The size correction (after Kumagai and Oba) uses a static permittivity of 6.9. Of the structures in PBEsol, 20 began from random distortions, at charges of +2, +1, 0, −1 and −2. Where PBEsol left other forms near the best there, the lowest few were relaxed in r²SCAN too. That stage found no clearly lower state that is counted.", "An electron that might trap itself beside it wasn't sought.", "Only the nearest neighbours are listed, so longer bonds may be left out.", "Every value leaves out spin–orbit coupling, which in r²SCAN hardly changes the host's gap. It is strong in the 5d shell of Ir, so any level or spin that involves that shell is less sure.", "The host was relaxed with its symmetry kept. On a coarser k-mesh that both codes took, VASP's gap with the supercell's PAW files differs from our DFT code's in HSE06 by −0.008 eV (−0.1%), and in DD-RSH-CAM by −0.005 eV (−0.1%).", "DD-RSH-CAM's share of exact exchange comes from the electronic permittivity in r²SCAN, and wasn't made self-consistent. Fitted to the screening in the random-phase approximation on r²SCAN's bands, its inverse range is 1.65 Å⁻¹.", "The search can still miss a lower structure. In 91 settled defects of a random sample, twelve further random starting structures at each charge that they held lowered the least energy at some Fermi level by over 0.1 eV in 11, in r²SCAN's first supercell. The median of those falls was 0.4 eV (17% of the gap), and the largest 1.9 eV. Counting unstable charges too, 27 of 424 states fell by over 0.1 eV. This record's values include no such further random structures.", "To scale any error here, 0.1 eV is 1.7% of this crystal's gap in HSE06. The tests and other runs of ours that the methods' notes cite mostly used earlier builds of the programs."], "on r²SCAN": ["Aligned by the mean electrostatic potential, HSE06's valence-band top lies 0.70 eV below r²SCAN's, and its conduction-band bottom 0.11 eV above r²SCAN's, whose gap is 4.98 eV with the supercell's settings. Unless it is said below, a deep level stays put while those edges move, so its depth changes by that edge's shift.", "With r²SCAN, VASP also relaxed the states that are stable or nearly so in a larger supercell, of 280 atoms whose images lie 13.0 Å apart, and corrected them likewise. That changed their energies by −0.20 eV at +2, −0.19 eV at +1, −0.34 eV at 0, −0.46 eV at −1 and −0.54 eV at −2. The results include those changes, while the structures and the relaxation that follows a capture are the first cell's. Any other charge takes the change of the nearest one that was repeated. Counting from the valence-band top, the first cell alone gave (+2/+1) at 1.80 eV; (+1/0) at 3.13 eV; (0/−1) at 4.01 eV; (−1/−2) at 5.73 eV. A still larger cell might move (+1/0), (0/−1) and the formation energy by up to as much again, either way.", "At a charge of 0, with two unpaired electrons and 62% of the atoms' spin on one Ir, it has 4 N at 1.89 Å, where B had 4 N at 1.56 Å. At a charge of −1, with three unpaired electrons and 63% of the atoms' spin on one Ir, it has 4 N at 1.92 Å, where B had 4 N at 1.56 Å. At a charge of +1, with one unpaired electron and 60% of the atoms' spin on one Ir, it has 4 N at 1.86 Å, where B had 4 N at 1.56 Å. At a charge of +2, it has 4 N at 1.84 Å, where B had 4 N at 1.56 Å. At a charge of −2, with two unpaired electrons and 63% of the atoms' spin on one Ir, it has 4 N at 1.92 to 1.96 Å, where B had 4 N at 1.56 Å.", "At a charge of 0 the defect can capture a hole from the valence-band top, which frees 2.98 eV. The atoms then move, by 1.4 amu^½ Å in mass-weighted distance, and give 0.46 eV to phonons, so the emission peaks at 2.52 eV. Of that relaxation, 0.17 eV is the correction for the cell's size, mostly for the ions' polarisation beyond it. The motion and its forces are only those within the cell. By the forces that set off that motion, the phonons' mean energy is 118 meV, and so the Huang–Rhys factor is 3.9. That makes the band 0.55 eV wide at half its height in the cold, and 0.55 eV at 300 K. The two states' parabolas cross 3.5 eV up, which is the classical barrier to capture without light. Any error in HSE06's gap passes into these energies. Stiff modes rule the phonons' mean energy, so the Huang–Rhys factor is a lower bound. This isn't the light of a transition within Ir's own d or f shells, which wasn't calculated. In our tests of an earlier version of this method in GaN, emission peaks were 0.15 to 0.9 eV too low, or 4 to 26% of its gap.", "Where Ir has a partly filled d or f shell, its levels are less sure, since r²SCAN misplaces such a shell. That near the conduction-band bottom, and at so high a charge, (−1/−2) may not lie in the gap at all, given the error of the correction for the cell's size.", "With the Fermi level at the valence-band top, the formation energy is 35.02 eV at a charge of −4. By these runs that charge is never stable, and in a larger cell the defect may not keep it.", "N₂ is taken as no richer than at 1000 K and 1 bar, and all else is at 0 K.", "The supercell's shape and volume were held, and the strain around this Ir reaches its images, so the formation energies may be too high or too low.", "The size correction reaches 2.3 eV in the first supercell, so the energy at a charge of +2 and −3 is less sure. HSE06 often makes so wide a gap too narrow, by a few tenths of an eV or, in the widest, by over 2 eV, so levels may lie further from one edge or both than is given, and one just inside the true gap may be missed. The edges' error also passes into the formation energies of charged states, and of those with a shallow or localised carrier.", "The chemical potentials rest on energies at 0 K in r²SCAN, by our DFT code, of the elements, the host and any competing phases, each relaxed within its symmetry and searched for lower magnetic states in small cells. Those phases were picked from lists of known and predicted crystals by earlier calculations and learned potentials' estimates, so one may have been missed. Unmeasured cells that seem to be only the host with a little of the guest weren't counted."], "on HSE06": ["Our DFT code then relaxed the perfect cell and seven of the defect's structures in HSE06, on the same lattice. The perfect cell's atoms hardly moved. The valence-band top is the perfect cell's highest level, moved by HSE06's step from its k-point to the true top, and the gap of 5.8 eV is HSE06's by our DFT code.", "At each structure's end our DFT code searched for a lower electronic state, with the net spin free. The atoms were held in that search, so it can miss a state that is lower only once they have moved. For the states that count it found none more than 0.03 eV lower.", "With r²SCAN, VASP also relaxed the states that are stable or nearly so in a larger supercell, of 280 atoms whose images lie 13.0 Å apart, and corrected them likewise. That changed their energies by −0.20 eV at +2, −0.19 eV at +1, −0.34 eV at 0, −0.46 eV at −1 and −0.54 eV at −2. HSE06 wasn't run in that cell, and its energies at those charges are given the same changes. A still larger cell might move a level by up to as much again, either way. Any other charge takes the change of the nearest one that was repeated.", "As the Fermi level rises through the gap, the defect's charge goes from +2 to +1, then 0, then −1, then −2. (+2/+1) lies 1.57 eV above the valence-band top and 4.22 eV below the conduction-band bottom. (+1/0) lies 2.75 eV above the valence-band top and 3.04 eV below the conduction-band bottom. (0/−1) lies 3.74 eV above the valence-band top and 2.05 eV below the conduction-band bottom. (−1/−2) lies 5.54 eV above the valence-band top and 0.25 eV below the conduction-band bottom.", "Counting from the valence-band top, the study from r²SCAN's energies, in the same gap, has (+2/+1) at 1.82 eV; (+1/0) at 2.98 eV; (0/−1) at 3.88 eV; (−1/−2) at 5.65 eV.", "At a charge of 0, with two unpaired electrons and 50% of the atoms' spin on one Ir, it has 4 N at 1.88 Å, where B had 4 N at 1.56 Å. At a charge of +1, with one unpaired electron and 49% of the atoms' spin on one Ir, it has 4 N at 1.86 Å, where B had 4 N at 1.56 Å. At a charge of −1, with three unpaired electrons and 50% of the atoms' spin on one Ir, it has 4 N at 1.91 Å, where B had 4 N at 1.56 Å. At a charge of +2, it has 4 N at 1.83 Å, where B had 4 N at 1.56 Å. At a charge of −2, with two unpaired electrons and 50% of the atoms' spin on one Ir, it has 4 N at 1.91 to 1.95 Å, where B had 4 N at 1.56 Å.", "The defect's own relaxation in HSE06 gained 0.01 eV at +2, 0.02 eV at +1, 0.02 eV at 0, 0.02 eV at −1, 0.03 eV at −2, 0.01 eV at −3 and 0.03 eV at −4.", "At a charge of +1 the defect can capture an electron from the conduction-band bottom, which frees 3.04 eV. The atoms then move, by 1.4 amu^½ Å in mass-weighted distance, and give 0.47 eV to phonons, so the emission peaks at 2.57 eV. Of that relaxation, 0.17 eV is the correction for the cell's size, mostly for the ions' polarisation beyond it. The motion and its forces are only those within the cell. By the forces that set off that motion, the phonons' mean energy is 132 meV, and so the Huang–Rhys factor is 3.5. That makes the band 0.59 eV wide at half its height in the cold, and 0.59 eV at 300 K. The two states' parabolas cross 3.5 eV up, which is the classical barrier to capture without light. Any error in HSE06's gap passes into these energies. Stiff modes rule the phonons' mean energy, so the Huang–Rhys factor is a lower bound. This isn't the light of a transition within Ir's own d or f shells, which wasn't calculated. This hybrid's light, as it's calculated here, wasn't checked against measurement.", "Where Ir has a partly filled d or f shell, its levels are less sure, since its starting structures and spins come from semilocal functionals, and a hybrid too can misplace such a shell. That near the conduction-band bottom, and at so high a charge, (−1/−2) may not lie in the gap at all, given the error of the correction for the cell's size.", "HSE06 often makes so wide a gap too narrow, by a few tenths of an eV or, in the widest, by over 2 eV, so levels may lie further from one edge or both than is given, and one just inside the true gap may be missed."], "on DD-RSH-CAM": ["Our DFT code then relaxed the perfect cell and seven of the defect's structures in DD-RSH-CAM, on the same lattice. The perfect cell's atoms hardly moved. The valence-band top is the perfect cell's highest level, moved by DD-RSH-CAM's step from its k-point to the true top, and the gap of 6.5 eV is DD-RSH-CAM's by our DFT code. DD-RSH-CAM's share of exact exchange falls from 100% at short range to 22% at long range, which is the inverse of the crystal's electronic permittivity, and is half way between at 0.3 Å.", "At each structure's end our DFT code searched for a lower electronic state, with the net spin free. The atoms were held in that search, so it can miss a state that is lower only once they have moved. For the states that count it found none more than 0.03 eV lower.", "With r²SCAN, VASP also relaxed the states that are stable or nearly so in a larger supercell, of 280 atoms whose images lie 13.0 Å apart, and corrected them likewise. That changed their energies by −0.20 eV at +2, −0.19 eV at +1, −0.34 eV at 0, −0.46 eV at −1 and −0.54 eV at −2. DD-RSH-CAM wasn't run in that cell, and its energies at those charges are given the same changes. A still larger cell might move a level by up to as much again, either way. Any other charge takes the change of the nearest one that was repeated.", "As the Fermi level rises through the gap, the defect's charge goes from +2 to +1, then 0, then −1, then −2. (+2/+1) lies 2.00 eV above the valence-band top and 4.54 eV below the conduction-band bottom. (+1/0) lies 3.19 eV above the valence-band top and 3.35 eV below the conduction-band bottom. (0/−1) lies 4.12 eV above the valence-band top and 2.42 eV below the conduction-band bottom. (−1/−2) lies 6.08 eV above the valence-band top and 0.46 eV below the conduction-band bottom.", "Counting from the valence-band top, the study from r²SCAN's energies, in HSE06's gap of 5.8 eV, has (+2/+1) at 1.82 eV; (+1/0) at 2.98 eV; (0/−1) at 3.88 eV; (−1/−2) at 5.65 eV. That puts (+2/+1) 3.97 eV, (+1/0) 2.81 eV, (0/−1) 1.91 eV and (−1/−2) 0.14 eV below HSE06's conduction-band bottom.", "At a charge of 0, with two unpaired electrons and 51% of the atoms' spin on one Ir, it has 4 N at 1.88 Å, where B had 4 N at 1.56 Å. At a charge of +1, with one unpaired electron and 50% of the atoms' spin on one Ir, it has 4 N at 1.85 Å, where B had 4 N at 1.56 Å. At a charge of −1, with three unpaired electrons and 52% of the atoms' spin on one Ir, it has 4 N at 1.91 Å, where B had 4 N at 1.56 Å. At a charge of +2, it has 4 N at 1.83 Å, where B had 4 N at 1.56 Å. At a charge of −2, with two unpaired electrons and 52% of the atoms' spin on one Ir, it has 4 N at 1.91 to 1.95 Å, where B had 4 N at 1.56 Å.", "The defect's own relaxation in DD-RSH-CAM gained 0.02 eV at +2, 0.02 eV at +1, 0.02 eV at 0, 0.02 eV at −1, 0.03 eV at −2, 0.01 eV at −3 and 0.03 eV at −4.", "At a charge of +1 the defect can capture an electron from the conduction-band bottom, which frees 3.35 eV. The atoms then move, by 1.4 amu^½ Å in mass-weighted distance, and give 0.47 eV to phonons, so the emission peaks at 2.88 eV. Of that relaxation, 0.17 eV is the correction for the cell's size, mostly for the ions' polarisation beyond it. The motion and its forces are only those within the cell. By the forces that set off that motion, the phonons' mean energy is 139 meV. That makes the band 0.60 eV wide at half its height in the cold, and 0.61 eV at 300 K. The two states' parabolas cross 4.4 eV up, which is the classical barrier to capture without light. Any error in DD-RSH-CAM's gap passes into these energies. Stiff modes rule the phonons' mean energy, and far softer ones the atoms' motion, so that Huang–Rhys factor can't be trusted. This isn't the light of a transition within Ir's own d or f shells, which wasn't calculated. This hybrid's light, as it's calculated here, wasn't checked against measurement.", "Where Ir has a partly filled d or f shell, its levels are less sure, since its starting structures and spins come from semilocal functionals, and a hybrid too can misplace such a shell."]}, "run_times": ["HSE06 single point, with a search for lower states, in our DFT code, 2 runs (128 atoms): 215 to 1,296 s each on 8 vCPUs (AMD EPYC, Intel Xeon).", "HSE06 relaxation, with a search for lower states, in our DFT code, 8 runs (128 atoms): 81 to 2,589 s each on 8 vCPUs (AMD EPYC, Intel Xeon).", "HSE06 band edges of the host in our DFT code (2 atoms): 5 s on 16 vCPUs (AMD EPYC).", "DD-RSH-CAM single point, with a search for lower states, in our DFT code, 2 runs (128 atoms): 271 to 1,138 s each on 8 vCPUs (AMD EPYC, Intel Xeon).", "DD-RSH-CAM relaxation, with a search for lower states, in our DFT code, 8 runs (128 atoms): 178 to 3,049 s each on 8 vCPUs (AMD EPYC, Intel Xeon).", "DD-RSH-CAM band edges of the host in our DFT code (2 atoms): 8 s on 16 vCPUs (AMD EPYC).", "HSE06 single point of a reference in our DFT code, 2 runs (1 to 12 atoms): 19 to 52 s each on 8 vCPUs (AMD EPYC).", "r²SCAN single point, with a search for lower states, in our DFT code, 6 runs (128 atoms): 43 to 383 s each on 8 vCPUs (AMD EPYC, Intel Xeon).", "r²SCAN single point of a reference in our DFT code, 2 runs (1 to 12 atoms): 5 to 13 s each on 8 vCPUs (AMD EPYC, Intel Xeon).", "G₀W₀ of the host in our DFT code (2 atoms): 15 s on 16 vCPUs (Intel Xeon).", "G₀W₀ of a doped supercell in our DFT code (128 atoms): 239 s on 16 vCPUs (Intel Xeon)."]}